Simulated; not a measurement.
{"formula": "RbTl2VI6", "space_group": "R3", "property": "magnetocrystalline anisotropy and orbital moments", "method": {"name": "r²SCAN with spin–orbit coupling, in the projected form, by second variation", "program": "dft", "known_error": "Our tests hardly cover such a crystal, and so don't give its error. r²SCAN has no unique form for spins that can tilt. On 60 random magnets with small cells, in the DFT code but with older PAW data and coarser k-meshes, the spin–orbit part in its multicollinear form, which we trust less, differed from the projected form's by a median of 21%, and had the other sign for 6. In the projected form, second variation came within 10% of self-consistent runs for 56 of the 58 of those that had both."}, "notes": ["With so heavy an element, second variation can be a third off a self-consistent result.", "None of the insulators with first-row d³ or high-spin d⁵ ions that we set against measurement had a measured anisotropy over 0.3 meV per magnetic atom. Where the calculated one was larger, PBE and r²SCAN have differed by as much as a factor of two or three.", "The anisotropy is for 0 K, and includes the dipolar energy. We haven't tested the orbital moments against measurements.", "An element's sites are numbered as they come in the structure.", "The remaining notes are on the crystal's structure and ground state.", "In our tests on five chlorides and bromides, the gap in r²SCAN with a U was up to 1.5 eV too narrow.", "With spin–orbit coupling a gap in r²SCAN+U+rVV10 is usually too narrow, so it needn't be nearer the real one than the gap without.", "r²SCAN+U+rVV10 can choose the wrong magnetic order, or give one to a crystal that really has none."], "caution": "Some of these results are doubtful; see the notes after them.", "structure": {"cell": {"a": 8.523, "c": 20.355}, "sites": [["Rb", "3a", 0, 0, 0], ["Tl", "3a", 0, 0, 0.2006], ["Tl", "3a", 0, 0, 0.7203], ["V", "3a", 0, 0, 0.5089], ["I", "9b", 0.0118, 0.741, 0.59], ["I", "9b", 0.0809, 0.3808, 0.0988]], "relaxed_in": "r²SCAN+U+rVV10 (U = 1 eV on V)", "starting_structure": "a calculated one from the Alexandria database"}, "values": {"anisotropy_constant_MJ_per_m3": -0.17, "anisotropy_energy_meV_per_magnetic_atom": -0.44, "easy_plane_at_right_angles_to": "c", "direction_is_clear_of_the_known_error": null, "spin_magnetisation_T": 0.05, "orbital_moments_μB": {"spins along c": {"V": 0.048, "I1": 0.008, "I2": 0.008}, "spins along a": {"V": -0.033, "I1": 0.007, "I2": 0.009}}}, "ground_state": {"method": "r²SCAN+U+rVV10", "program": "dft", "energy_above_hull_meV_per_atom": 80, "magnetic_order": "ferromagnetic"}, "notes_on_the_results": {"notes": ["These values may be far off, even in sign, since it is an insulator whose V has 2 of one spin's d orbitals, and none of the other's, over 80% full.", "Spin–orbit coupling is added to the collinear state by second variation. In r²SCAN the spin moments within atomic spheres are V 1.97 μB. This calculation leaves out the U, so its moments and gap differ from the ground state's. Without spin–orbit coupling, and on a rough k-mesh, the gap is about 0.7 eV.", "The spins come out lying in the plane at right angles to c. Along c they cost 0.44 meV per magnetic atom more, so K = −0.165 MJ/m³, to within about 0.001 from the k-points and their smearing.", "In meV per magnetic atom, the energy along a less that along c is made of −0.44 from spin–orbit coupling in second variation and +0.00 from the dipolar fields between the atoms (without a sample's shape). Half the change in each element's spin–orbit energy is Rb +0.00, Tl +0.05, V −0.36, I −0.14. That splits what two elements cause together equally between them, and would add up to the first part if second order were exact.", "Orbital moments are means over a site's atoms, projected on orthogonalised (Löwdin) atomic orbitals, in second variation, and positive where parallel to the atom's spin.", "The anisotropy field 2|K|/M would be 7.6 T, but no field, magnetic hardness or energy product is given as a value where μ₀M is under 0.2 T.", "The dipolar part is summed over the spin density of the run without spin–orbit coupling. It leaves out each atom's field on itself, taking an atom to be all the points that lie nearest to it.", "In its projected form, r²SCAN sees the spin density only along the direction that is being tested, so a tilt of the spins away from that direction has no exchange field.", "The finest k-mesh has 400 points, with a smearing of 0.05 eV. The directions are compared by their free energies at that smearing. The PAW data and the cutoff, of 429 eV, are the defaults of the DFT code.", "The remaining notes are on the crystal's structure and ground state.", "The spins lie 8.4 Å or more apart and hardly couple, so they would be paramagnetic at all but the lowest temperatures."]}, "run_times": {"this_property": ["r²SCAN single point (10 atoms, 50 k-points, spin-polarised): 51 s on 4 vCPUs (Intel Xeon).", "NumPy and SciPy, dipolar sum over the spin density: 18 s on 4 vCPUs (Intel Xeon).", "r²SCAN single point with force-theorem magnetic anisotropy, continued from the converged state, 2 runs (10 atoms, 50 k-points, spin-polarised): 2.8 min and 8.9 min (400-point k-mesh for the non-self-consistent bands) on 4 vCPUs (Intel Xeon).", "Together these used 51 vCPU-minutes."]}}